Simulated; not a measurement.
{"property": "XPS core-level shifts at a defect", "host": "β-Ga₂O₃", "formula": "Ga2O3", "space_group": "C2/m", "defect": "Sb on a site of Ga", "symbol": "Sb_Ga(+2)", "charge": 2, "series": ["Core-level shifts of the host's atoms around a guest on a site of Ga in β-Ga₂O₃"], "method": "Every value is calculated by DFT, and not measured, in the plane-wave PAW program VASP 6.6.1. The cell has 170 sites, on a lattice from r²SCAN in our DFT code, with one mean-value k-point, a cutoff of 410 eV, a finer grid for the density than usual and the PAW files Ga_d_GW, O and Sb_d_GW. The start is the lowest state of this charge in an earlier search of many sites, shapes and spins, in r²SCAN and HSE06. Its relaxation is in the meta-GGA r²SCAN, as a closed shell. That state's bonds, charges and core levels are used to choose at most three atoms, within 5.5 Å of the defect. On that structure, r²SCAN, the screened hybrid HSE06 and the GGA PBEsol give each one's binding energy as the difference of two total energies (ΔSCF), without and with a whole core hole. Its electron leaves the cell, the valence electrons relax, and the atoms and the other core electrons are held. The hole has no spin, and there is no spin–orbit coupling. Such an energy holds a constant of the PAW file, so only its shift is given, from a reference in the same supercell. Our own code aligns each cell with the perfect one by its far atoms' core levels, and takes out the potential of a charged defect's images, as Kumagai and Oba's point charges (Phys. Rev. B 89, 195205) in the crystal's calculated static permittivity. Bader charges are from critic2, with the smooth valence density summed in the whole density's basins, so they can differ from all-electron ones. The warm-ups start from neutral atoms' density, which in a charged cell draws a harmless warning from VASP's mixer (BRMIX).", "definitions": "A positive shift is to a higher binding energy. It's that between two peaks of one sample, with one Fermi level, in the limit of few defects. A defect that moves the Fermi level also moves all the peaks together, which isn't counted. A charged defect's own potential is counted, with no screening by free carriers or by a nearby defect of the other sign. The initial-state part is from the Kohn–Sham core level in the ground state, and the screening part is the rest, which is negative where the electrons screen the hole better than at the reference. The final state is the one that an SCF with a closed shell reached, and there are no satellites, widths or intensities. Few atoms lie beside a dilute defect, so a shift doesn't show that its peak could be seen. A small v is a vacancy.", "lab_check": "This method missed its lab check, whose mark was a mean miss of 25%. On 36 shifts of a host's atom with one or two known bonds changed, r²SCAN's mean miss was 0.63 eV, or 56% of the measured shifts' mean size (59% in HSE06 and 52% in PBEsol). Of the 34 that were measured at 0.3 eV or more, it gave 33 the right sign and 1 almost no shift, but it gave the smaller shift of Si–H in silicon the wrong sign. All are lines of O, C, Si, Ge or As, so no metal's line was checked, and none was measured at a lone defect in a bulk crystal. They are of the same bond at a surface, at an interface or in a film, where its strain, screening and charge differ. Our shift was too large in 13 of the 14 where our defect was charged (mostly O–H), and too small in 15 of the 22 where it was neutral. On 6 shifts between two forms of a guest, mostly in heavily doped or implanted samples, r²SCAN's mean miss was 2.55 eV (89%), with every sign right. Most of that miss is from two shifts in SiO₂ between forms of opposite charge, which it made about 2.5 times too large.", "known_error": "In our tests in r²SCAN, a cell about twice as large moved 35 shifts at 16 charged defects by a mean 0.02 eV (1.5% of their mean size) and at most 0.08, and 12 shifts at 6 neutral ones by a mean 0.04 eV (6%) and at most 0.15, at a deep defect in silicon. A cutoff of 600 eV with harder PAW files for the light elements moved 20 shifts by a mean 0.01 eV (0.7%). Like atoms' core levels in the perfect cells differ by up to 0.04 eV, and mostly by under 0.01, so a shift of under 0.1 eV means little. Searching 47 defects again, with three times the random moves, found a state that was over 0.1 eV lower at 5 of their 154 stable charges (3%), all in oxides.", "notes": ["Sb's own line isn't given, as this defect is the reference for Sb's other forms in this crystal."], "lines": [{"line": "O 1s", "atom": "O6", "which": "the O whose bonds the defect changes most, or one of several such, which is on or near a site of its own, 2.0 Å from the nearest part of the defect", "neighbours_in_r²SCAN": "3 Ga at 1.93 to 2.19 Å and 1 Sb at 2.02 Å", "Bader_charge_in_r²SCAN_e": -1.3, "against": "the line of O on the same kind of site in the perfect crystal", "shift_eV": {"r²SCAN": 1.39, "HSE06": 1.43, "PBEsol": 1.3}, "shift_from_the_mean_line_of_all_its_sites_eV": {"r²SCAN": 1.49, "HSE06": 1.53, "PBEsol": 1.41}, "agreement_between_methods": "The three methods agree on the sign. They span 0.13 eV, or 9% of their mean size.", "parts_in_r²SCAN_eV": {"initial_state": 1.49, "screening": -0.1}, "alignment_and_images_included_in_r²SCAN_eV": 0.65, "reference_sites_in_r²SCAN": [{"is_this_atom's": true, "share": 0.33, "neighbours": "4 Ga at 1.87 to 2.08 Å", "Bader_charge_e": -1.31, "shift_from_the_mean_eV": 0.1}, {"share": 0.33, "neighbours": "3 Ga at 1.84 to 1.94 Å", "Bader_charge_e": -1.3, "shift_from_the_mean_eV": 0.12}, {"share": 0.33, "neighbours": "3 Ga at 1.84 to 1.94 Å", "Bader_charge_e": -1.3, "shift_from_the_mean_eV": -0.22}]}, {"line": "O 1s", "atom": "O4", "which": "of the O at and around the defect, the one with the largest initial-state shift, which is on or near a site of its own, 2.0 Å from the nearest part of the defect", "neighbours_in_r²SCAN": "2 Ga at 1.89 to 2.03 Å and 1 Sb at 1.97 Å", "Bader_charge_in_r²SCAN_e": -1.28, "against": "the line of O on the same kind of site in the perfect crystal", "shift_eV": {"r²SCAN": 1.57, "HSE06": 1.62, "PBEsol": 1.48}, "shift_from_the_mean_line_of_all_its_sites_eV": {"r²SCAN": 1.35, "HSE06": 1.39, "PBEsol": 1.26}, "agreement_between_methods": "The three methods agree on the sign. They span 0.14 eV, or 9% of their mean size.", "parts_in_r²SCAN_eV": {"initial_state": 1.67, "screening": -0.1}, "alignment_and_images_included_in_r²SCAN_eV": 0.65, "reference_sites_in_r²SCAN": [{"share": 0.33, "neighbours": "4 Ga at 1.87 to 2.08 Å", "Bader_charge_e": -1.31, "shift_from_the_mean_eV": 0.1}, {"share": 0.33, "neighbours": "3 Ga at 1.84 to 1.94 Å", "Bader_charge_e": -1.3, "shift_from_the_mean_eV": 0.12}, {"is_this_atom's": true, "share": 0.33, "neighbours": "3 Ga at 1.84 to 1.94 Å", "Bader_charge_e": -1.3, "shift_from_the_mean_eV": -0.22}]}, {"line": "Ga 2p", "atom": "Ga8", "which": "of the Ga at and around the defect, the one with the largest initial-state shift, which is on or near a site of its own, 3.1 Å from the nearest part of the defect", "neighbours_in_r²SCAN": "6 O at 1.90 to 2.18 Å", "Bader_charge_in_r²SCAN_e": 2.0, "against": "the line of Ga on the same kind of site in the perfect crystal", "shift_eV": {"r²SCAN": 0.93, "HSE06": 0.95, "PBEsol": 0.89}, "shift_from_the_mean_line_of_all_its_sites_eV": {"r²SCAN": 0.89, "HSE06": 0.9, "PBEsol": 0.83}, "agreement_between_methods": "The three methods agree on the sign. They span 0.06 eV, or 6% of their mean size.", "parts_in_r²SCAN_eV": {"initial_state": 0.94, "screening": -0.01}, "alignment_and_images_included_in_r²SCAN_eV": 0.63, "reference_sites_in_r²SCAN": [{"share": 0.5, "neighbours": "4 O at 1.84 to 1.87 Å", "Bader_charge_e": 1.91, "shift_from_the_mean_eV": 0.04}, {"is_this_atom's": true, "share": 0.5, "neighbours": "6 O at 1.94 to 2.08 Å", "Bader_charge_e": 2.0, "shift_from_the_mean_eV": -0.04}]}], "structure_in_r²SCAN": {"shape": "One Sb lies on a 6-fold site of Ga, with 6 O at 1.97 to 2.02 Å. The site of Ga that holds Sb is of kind 2 of 2, which has 6 O at 1.94 to 2.07 Å in the perfect crystal.", "largest_force_eV_per_Å": 0.02, "triplet_above_the_closed_shell_at_this_structure_and_k_point_eV": 3.43, "nearest_and_most_shifted_atoms": {"columns": "atom, x, y and z (Å from the defect's middle), Bader charge (e), and initial-state shift (eV; Ga 2p and O 1s) from its own site in the perfect crystal, or for one of the defect's own atoms from its reference", "rows": ["Sb1 0.000 0.000 0.000 +3.06 –", "O2 0.327 1.518 -1.205 -1.28 +1.67", "O3 -1.930 0.000 -0.371 -1.29 +1.61", "O4 0.329 -1.519 -1.204 -1.28 +1.67", "O5 1.910 0.001 0.594 -1.30 +1.43", "O6 -0.176 -1.472 1.377 -1.30 +1.49", "O7 -0.179 1.472 1.378 -1.30 +1.49", "Ga8 0.004 3.137 -0.024 +2.00 +0.94", "Ga9 0.013 -3.140 -0.026 +2.00 +0.94", "Ga10 1.795 1.561 2.114 +1.99 +0.91", "Ga11 1.797 -1.569 2.117 +1.99 +0.91", "O12 -1.105 -0.002 -3.214 -1.29 +0.75", "Ga13 3.332 -0.001 -0.701 +1.91 +0.73", "Ga14 -2.949 -1.569 -0.661 +1.92 +0.83", "Ga15 -0.116 -1.532 -3.041 +1.92 +0.85", "Ga16 -2.954 1.568 -0.662 +1.92 +0.84"]}, "primitive_cell_Å": ["0.0000 3.0398 0.0000", "-1.3888 0.0000 5.6410", "6.1283 -1.5199 0.0022"], "supercell_matrix": [[-2, -2, -1], [-4, 1, 0], [1, -1, -2]], "nearest_image_Å": 12.6}, "run_times": ["r²SCAN relaxation in VASP, with core levels and a triplet's single point (170 atoms): 2,469 s on 16 vCPUs (AMD EPYC).", "r²SCAN relaxation of the perfect cell in VASP, with core levels (170 atoms): 1,010 s on 16 vCPUs (AMD EPYC).", "r²SCAN single point in VASP, and its Bader charges in critic2, 2 runs (170 atoms): 534 to 614 s each on 16 vCPUs (AMD EPYC).", "r²SCAN single points without a core hole and with each, in VASP, from a semilocal warm-up, 3 runs (170 atoms): 1,488 to 2,180 s each on 16 vCPUs (AMD EPYC).", "HSE06 single point without a core hole, in VASP, from a semilocal warm-up, 2 runs (170 atoms): 2,408 to 3,733 s each on 16 vCPUs (AMD EPYC).", "HSE06 single point with a core hole, in VASP, from a semilocal warm-up, 8 runs (170 atoms): 2,048 to 5,379 s each on 16 vCPUs (AMD EPYC, Intel Xeon).", "PBEsol single points without a core hole and with each, in VASP, from a semilocal warm-up, 3 runs (170 atoms): 679 to 1,416 s each on 16 vCPUs (AMD EPYC).", "PBEsol single point without a core hole, in VASP, from a semilocal warm-up (170 atoms): 371 s on 16 vCPUs (AMD EPYC)."]}